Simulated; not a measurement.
{"series": "Binding of NH₃, to give Zn(II) with n × ammonia, at a net charge of +2", "what_changes": "the number of ligands, n", "about": "These values are gathered from the members' own records, and the series may have further members that aren't given here. A pair of members is compared in the methods that have both. The methods disagree on it if two put it in opposite orders, each by more than any stated margin, and it's otherwise too close to tell if one is within that margin. Signs are counted likewise. A percentage is null where the mean size is within the margin. Agreement between methods doesn't show that they're right.", "quantities": [{"quantity": "log₁₀ K of binding, with 12 outer waters", "methods_and_checks": ["Single points in def2-TZVPD and SMD water, with any CCSD(T) in a local approximation (DLPNO) and near its basis limit, on B3LYP-D4's structures and vibrations of the lowest forms that a learned potential proposed, at 25 °C. Any CCSD(T) has ωB97M-V's outer waters. All methods share their arrangements, which scatter by about 6 kJ/mol a solute, so small differences between members may be chance. Against 553 binding constants that were measured, or follow from measured constants, ωB97M-V's values with 12 outer waters were 2.5 powers of ten off on average (50% of their mean size), with a mean error of +1.8. The other methods' average misses were: PBE0-D3(BJ) 3.3, r²SCAN-D4 2.9, CCSD(T) 2.5 (on 131). Between like-charged cases that differ only in the ion or the ligand, the 2741 changes were off by 67% of their measured mean size, and 92% of the 1754 of a power of ten or more had the right sign. Within one oxidation state, the 2708 changes were off by 67% of their measured mean size, and 92% of the 1736 of a power of ten or more had the right sign. The check of ωB97M-V, whose marks were 2 powers of ten, 50% and 85%, was missed."], "members": [{"member": "n = 1", "note": "[Zn(H₂O)₆]²⁺ + NH₃ ⇌ [Zn(NH₃)(H₂O)₅]²⁺ + H₂O.", "ωB97M-V": 5.2, "PBE0-D3(BJ)": 5.4, "r²SCAN-D4": 4.9, "CCSD(T)": 5.3}, {"member": "n = 2", "note": "[Zn(NH₃)(H₂O)₅]²⁺ + NH₃ ⇌ [Zn(NH₃)₂(H₂O)₄]²⁺ + H₂O.", "ωB97M-V": 3.4, "PBE0-D3(BJ)": 4.3, "r²SCAN-D4": 3.3, "CCSD(T)": 3.4}, {"member": "n = 3", "note": "[Zn(NH₃)₂(H₂O)₄]²⁺ + NH₃ ⇌ [Zn(NH₃)₃(H₂O)₃]²⁺ + H₂O.", "ωB97M-V": 2.9, "PBE0-D3(BJ)": 2.3, "r²SCAN-D4": 2.1, "CCSD(T)": 3.0}, {"member": "n = 4", "note": "[Zn(NH₃)₃(H₂O)₃]²⁺ + NH₃ ⇌ [Zn(NH₃)₄]²⁺ + 3 H₂O.", "ωB97M-V": 2.8, "PBE0-D3(BJ)": 5.1, "r²SCAN-D4": 1.4, "CCSD(T)": 5.6}, {"member": "n = 5", "note": "[Zn(NH₃)₄]²⁺ + NH₃ ⇌ [Zn(NH₃)₅]²⁺.", "ωB97M-V": 1.2, "PBE0-D3(BJ)": 0.5, "r²SCAN-D4": 1.9, "CCSD(T)": -0.4}, {"member": "n = 6", "note": "[Zn(NH₃)₅]²⁺ + NH₃ ⇌ [Zn(NH₃)₆]²⁺.", "ωB97M-V": 0.2, "PBE0-D3(BJ)": -2.6, "r²SCAN-D4": -2.0, "CCSD(T)": -0.9}], "agreement": {"margin": 0.5, "all methods": {"on_each_member's_sign": {"agree": 4, "disagree": 0, "too_close_to_tell": 2}, "on_each_pair's_order": {"agree": 8, "disagree": 2, "too_close_to_tell": 5}}, "PBE0-D3(BJ) against ωB97M-V": {"on_each_member's_sign": {"agree": 4, "disagree": 0, "too_close_to_tell": 2}, "on_each_pair's_order": {"agree": 11, "disagree": 1, "too_close_to_tell": 3}, "mean_difference": -0.117, "mean_absolute_difference_as_percent_of_the_mean_size": 47.8, "mean_absolute_difference_in_changes_between_members_as_percent_of_their_mean_size": 98.1}, "r²SCAN-D4 against ωB97M-V": {"on_each_member's_sign": {"agree": 5, "disagree": 0, "too_close_to_tell": 1}, "on_each_pair's_order": {"agree": 11, "disagree": 0, "too_close_to_tell": 4}, "mean_difference": -0.683, "mean_absolute_difference_as_percent_of_the_mean_size": 35.0, "mean_absolute_difference_in_changes_between_members_as_percent_of_their_mean_size": 59.6}, "CCSD(T) against ωB97M-V": {"on_each_member's_sign": {"agree": 4, "disagree": 0, "too_close_to_tell": 2}, "on_each_pair's_order": {"agree": 10, "disagree": 1, "too_close_to_tell": 4}, "mean_difference": 0.05, "mean_absolute_difference_as_percent_of_the_mean_size": 36.3, "mean_absolute_difference_in_changes_between_members_as_percent_of_their_mean_size": 81.1}}}, {"quantity": "log₁₀ K of binding, with no outer waters", "methods_and_checks": ["Single points in def2-TZVPD and SMD water, with any CCSD(T) in a local approximation (DLPNO) and near its basis limit, on B3LYP-D4's structures and vibrations of the lowest forms that a learned potential proposed, at 25 °C. Each species' form was chosen by ωB97M-V, allowing for outer waters, and so needn't be its lowest without them, or in another method. Against 553 binding constants that were measured, or follow from measured constants, ωB97M-V's values with no outer waters were 9.3 powers of ten off on average (185% of their mean size), with a mean error of +9.3. The other methods' average misses were: PBE0-D3(BJ) 10.0, r²SCAN-D4 10.1, LC-ωPBE-D3(BJ) 10.4, CCSD(T) 9.1 (on 188). Between like-charged cases that differ only in the ion or the ligand, the 2741 changes were off by 121% of their measured mean size, and 93% of the 1754 of a power of ten or more had the right sign. Within one oxidation state, the 2708 changes were off by 120% of their measured mean size, and 93% of the 1736 of a power of ten or more had the right sign. The check of ωB97M-V, whose marks were 2 powers of ten, 50% and 85%, was missed."], "members": [{"member": "n = 1", "note": "[Zn(H₂O)₆]²⁺ + NH₃ ⇌ [Zn(NH₃)(H₂O)₅]²⁺ + H₂O.", "ωB97M-V": 5.3, "PBE0-D3(BJ)": 5.9, "r²SCAN-D4": 5.4, "LC-ωPBE-D3(BJ)": 6.2, "CCSD(T)": 5.4}, {"member": "n = 2", "note": "[Zn(NH₃)(H₂O)₅]²⁺ + NH₃ ⇌ [Zn(NH₃)₂(H₂O)₄]²⁺ + H₂O.", "ωB97M-V": 4.0, "PBE0-D3(BJ)": 4.7, "r²SCAN-D4": 4.1, "LC-ωPBE-D3(BJ)": 4.9, "CCSD(T)": 4.1}, {"member": "n = 3", "note": "[Zn(NH₃)₂(H₂O)₄]²⁺ + NH₃ ⇌ [Zn(NH₃)₃(H₂O)₃]²⁺ + H₂O.", "ωB97M-V": 4.3, "PBE0-D3(BJ)": 4.9, "r²SCAN-D4": 4.3, "LC-ωPBE-D3(BJ)": 5.1, "CCSD(T)": 4.4}, {"member": "n = 4", "note": "[Zn(NH₃)₃(H₂O)₃]²⁺ + NH₃ ⇌ [Zn(NH₃)₄]²⁺ + 3 H₂O.", "ωB97M-V": 8.2, "PBE0-D3(BJ)": 10.0, "r²SCAN-D4": 7.8, "LC-ωPBE-D3(BJ)": 11.6, "CCSD(T)": 11.0}, {"member": "n = 5", "note": "[Zn(NH₃)₄]²⁺ + NH₃ ⇌ [Zn(NH₃)₅]²⁺.", "ωB97M-V": -1.1, "PBE0-D3(BJ)": -1.1, "r²SCAN-D4": -0.7, "LC-ωPBE-D3(BJ)": -1.9, "CCSD(T)": -2.7}, {"member": "n = 6", "note": "[Zn(NH₃)₅]²⁺ + NH₃ ⇌ [Zn(NH₃)₆]²⁺.", "ωB97M-V": -1.2, "PBE0-D3(BJ)": -1.4, "r²SCAN-D4": -1.1, "LC-ωPBE-D3(BJ)": -1.9, "CCSD(T)": -2.2}], "agreement": {"margin": 0.5, "all methods": {"on_each_member's_sign": {"agree": 6, "disagree": 0}, "on_each_pair's_order": {"agree": 13, "disagree": 0, "too_close_to_tell": 2}}, "PBE0-D3(BJ) against ωB97M-V": {"on_each_member's_sign": {"agree": 6, "disagree": 0}, "on_each_pair's_order": {"agree": 13, "disagree": 0, "too_close_to_tell": 2}, "mean_difference": 0.583, "mean_absolute_difference_as_percent_of_the_mean_size": 16.2, "mean_absolute_difference_in_changes_between_members_as_percent_of_their_mean_size": 18.2}, "r²SCAN-D4 against ωB97M-V": {"on_each_member's_sign": {"agree": 6, "disagree": 0}, "on_each_pair's_order": {"agree": 13, "disagree": 0, "too_close_to_tell": 2}, "mean_difference": 0.05, "mean_absolute_difference_as_percent_of_the_mean_size": 4.6, "mean_absolute_difference_in_changes_between_members_as_percent_of_their_mean_size": 6.5}, "LC-ωPBE-D3(BJ) against ωB97M-V": {"on_each_member's_sign": {"agree": 6, "disagree": 0}, "on_each_pair's_order": {"agree": 13, "disagree": 0, "too_close_to_tell": 2}, "mean_difference": 0.75, "mean_absolute_difference_as_percent_of_the_mean_size": 31.1, "mean_absolute_difference_in_changes_between_members_as_percent_of_their_mean_size": 38.9}, "CCSD(T) against ωB97M-V": {"on_each_member's_sign": {"agree": 6, "disagree": 0}, "on_each_pair's_order": {"agree": 13, "disagree": 0, "too_close_to_tell": 2}, "mean_difference": 0.0833, "mean_absolute_difference_as_percent_of_the_mean_size": 23.7, "mean_absolute_difference_in_changes_between_members_as_percent_of_their_mean_size": 38.0}}}, {"quantity": "the product's shortest bond from the centre to that ligand, in Å", "methods_and_checks": ["B3LYP-D4 in C-PCM water, with no outer waters. Each species' form was chosen by ωB97M-V, allowing for outer waters, and so needn't be its lowest without them, or in another method."], "members": [{"member": "n = 1", "note": "In [Zn(NH₃)(H₂O)₅]²⁺.", "B3LYP-D4": 2.079}, {"member": "n = 2", "note": "In [Zn(NH₃)₂(H₂O)₄]²⁺.", "B3LYP-D4": 2.101}, {"member": "n = 3", "note": "In [Zn(NH₃)₃(H₂O)₃]²⁺.", "B3LYP-D4": 2.119}, {"member": "n = 4", "note": "In [Zn(NH₃)₄]²⁺.", "B3LYP-D4": 2.051}, {"member": "n = 5", "note": "In [Zn(NH₃)₅]²⁺.", "B3LYP-D4": 2.102}, {"member": "n = 6", "note": "In [Zn(NH₃)₆]²⁺.", "B3LYP-D4": 2.216}]}]}